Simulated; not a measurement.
{"formula": "Cs2CdI4", "space_group": "P2_1/m", "property": "shifts of the vibrations at Γ with pressure", "method": {"name": "harmonic modes at Γ, from force constants by displacements in r²SCAN+rVV10, in cells with 2% less and more volume, with the shape and atoms relaxed", "program": "The DFT code, with our own scripts for the modes and their slopes", "known_error": "In our tests on 14 insulators without moments, half of 62 measured slopes, all under 10 cm⁻¹ per GPa, were met within 0.4, and nine in ten within 1.1."}, "notes": ["A Grüneisen parameter is −d ln ν/d ln V, and a slope is that times the frequency over the bulk modulus, both at zero pressure and 0 K.", "Under 50 cm⁻¹ neither a Grüneisen parameter nor a slope counts as a value, since a small error in the forces can change them much.", "In our tests, two codes' Grüneisen parameters differed by up to 0.15 for lines above 170 cm⁻¹, and mostly by up to 0.4 for those from 90 to 150, and none under 90 was compared. For a line near 90 cm⁻¹ that pressure softens fast, they were −5.9 and −4.4.", "Polar modes are taken at their transverse frequencies.", "The cell's angles change too, so the axes' changes needn't add up to the volume's.", "The values leave out spin–orbit coupling.", "The remaining notes are on the crystal's structure and ground state.", "The gap of a halide in r²SCAN+rVV10 is typically 25 to 35% too narrow, by our tests.", "With spin–orbit coupling a gap in r²SCAN+rVV10 is usually too narrow, so it needn't be nearer the real one than the gap without."], "caution": "Some of these results are doubtful; see the notes after them.", "structure": {"cell": {"a": 7.784, "b": 8.287, "c": 11.015, "beta": 110.95}, "sites": [["Cs", "2e", 0.1575, 0.25, 0.4655], ["Cs", "2e", 0.712, 0.25, 0.9084], ["Cd", "2e", 0.5895, 0.25, 0.2793], ["I", "2e", 0.2155, 0.25, 0.1386], ["I", "2e", 0.6891, 0.25, 0.5517], ["I", "4f", 0.2401, 0.0142, 0.786]], "relaxed_in": "r²SCAN+rVV10", "starting_structure": "a measured one from the Crystallography Open Database"}, "values": {"highest_mode_slope_cm-1_per_GPa": 11.0, "highest_mode_gruneisen_parameter": 0.7, "least_gruneisen_parameter_of_modes_from_50_cm-1": 0.5, "modes": [{"frequency_cm-1": 15, "symmetry": "Au", "allowed_in": "infrared", "gruneisen_parameter": null, "slope_cm-1_per_GPa": null, "kinetic_energy_and_motion": "I 72%, Cs 27%; turns CdI₄ groups"}, {"frequency_cm-1": 17, "symmetry": "Bg", "allowed_in": "Raman", "gruneisen_parameter": null, "slope_cm-1_per_GPa": null, "kinetic_energy_and_motion": "I 68%, Cs 29%; turns CdI₄ groups"}, {"frequency_cm-1": 20, "symmetry": "Ag", "allowed_in": "Raman", "gruneisen_parameter": null, "slope_cm-1_per_GPa": null, "kinetic_energy_and_motion": "I 50%, Cs 35%"}, {"frequency_cm-1": 24, "symmetry": "Bg", "allowed_in": "Raman", "gruneisen_parameter": null, "slope_cm-1_per_GPa": null, "kinetic_energy_and_motion": "I 78%, Cd 19%; shifts CdI₄ groups"}, {"frequency_cm-1": 27, "symmetry": "Au", "allowed_in": "infrared", "gruneisen_parameter": null, "slope_cm-1_per_GPa": null, "kinetic_energy_and_motion": "I 85%; turns CdI₄ groups"}, {"frequency_cm-1": 27, "symmetry": "Ag", "allowed_in": "Raman", "gruneisen_parameter": null, "slope_cm-1_per_GPa": null, "kinetic_energy_and_motion": "I 62%, Cs 21%, Cd 17%; shifts CdI₄ groups"}, {"frequency_cm-1": 29, "symmetry": "Bg", "allowed_in": "Raman", "gruneisen_parameter": null, "slope_cm-1_per_GPa": null, "kinetic_energy_and_motion": "I 59%, Cs 39%"}, {"frequency_cm-1": 34, "symmetry": "Au", "allowed_in": "infrared", "gruneisen_parameter": null, "slope_cm-1_per_GPa": null, "kinetic_energy_and_motion": "Cs 91%"}, {"frequency_cm-1": 35, "symmetry": "Bu", "allowed_in": "infrared", "gruneisen_parameter": null, "slope_cm-1_per_GPa": null, "kinetic_energy_and_motion": "Cs 61%, I 36%"}, {"frequency_cm-1": 35, "symmetry": "Ag", "allowed_in": "Raman", "gruneisen_parameter": null, "slope_cm-1_per_GPa": null, "kinetic_energy_and_motion": "I 58%, Cs 28%"}, {"frequency_cm-1": 38, "symmetry": "Bg", "allowed_in": "Raman", "gruneisen_parameter": null, "slope_cm-1_per_GPa": null, "kinetic_energy_and_motion": "I 54%, Cs 37%"}, {"frequency_cm-1": 42, "symmetry": "Ag", "allowed_in": "Raman", "gruneisen_parameter": null, "slope_cm-1_per_GPa": null, "kinetic_energy_and_motion": "Cs 67%, I 32%"}, {"frequency_cm-1": 43, "symmetry": "Bg", "allowed_in": "Raman", "gruneisen_parameter": null, "slope_cm-1_per_GPa": null, "kinetic_energy_and_motion": "Cs 57%, I 41%"}, {"frequency_cm-1": 43, "symmetry": "Bu", "allowed_in": "infrared", "gruneisen_parameter": null, "slope_cm-1_per_GPa": null, "kinetic_energy_and_motion": "I 71%, Cs 25%; turns CdI₄ groups"}, {"frequency_cm-1": 43, "symmetry": "Ag", "allowed_in": "Raman", "gruneisen_parameter": null, "slope_cm-1_per_GPa": null, "kinetic_energy_and_motion": "I 65%, Cs 25%"}, {"frequency_cm-1": 43, "symmetry": "Au", "allowed_in": "infrared", "gruneisen_parameter": null, "slope_cm-1_per_GPa": null, "kinetic_energy_and_motion": "I 63%, Cd 29%; bends CdI₄ groups"}, {"frequency_cm-1": 45, "symmetry": "Au", "allowed_in": "infrared", "gruneisen_parameter": null, "slope_cm-1_per_GPa": null, "kinetic_energy_and_motion": "I 95%; bends CdI₄ groups"}, {"frequency_cm-1": 48, "symmetry": "Bg", "allowed_in": "Raman", "gruneisen_parameter": null, "slope_cm-1_per_GPa": null, "kinetic_energy_and_motion": "I 82%; bends CdI₄ groups"}, {"frequency_cm-1": 50, "symmetry": "Bu", "allowed_in": "infrared", "gruneisen_parameter": null, "slope_cm-1_per_GPa": null, "kinetic_energy_and_motion": "Cs 39%, I 35%, Cd 26%"}, {"frequency_cm-1": 53, "symmetry": "Bu", "allowed_in": "infrared", "gruneisen_parameter": 1.7, "slope_cm-1_per_GPa": 8.6, "kinetic_energy_and_motion": "I 62%, Cs 22%, Cd 16%"}, {"frequency_cm-1": 56, "symmetry": "Au", "allowed_in": "infrared", "gruneisen_parameter": 1.6, "slope_cm-1_per_GPa": 8.8, "kinetic_energy_and_motion": "I 73%, Cs 26%"}, {"frequency_cm-1": 57, "symmetry": "Ag", "allowed_in": "Raman", "gruneisen_parameter": 2.3, "slope_cm-1_per_GPa": 12.6, "kinetic_energy_and_motion": "Cs 62%, I 31%"}, {"frequency_cm-1": 58, "symmetry": "Bg", "allowed_in": "Raman", "gruneisen_parameter": 1.7, "slope_cm-1_per_GPa": 9.6, "kinetic_energy_and_motion": "I 73%, Cs 27%"}, {"frequency_cm-1": 59, "symmetry": "Ag", "allowed_in": "Raman", "gruneisen_parameter": 2.5, "slope_cm-1_per_GPa": 14.3, "kinetic_energy_and_motion": "Cs 67%, I 26%"}, {"frequency_cm-1": 62, "symmetry": "Bu", "allowed_in": "infrared", "gruneisen_parameter": 2.3, "slope_cm-1_per_GPa": 13.9, "kinetic_energy_and_motion": "Cs 58%, I 41%"}, {"frequency_cm-1": 64, "symmetry": "Bu", "allowed_in": "infrared", "gruneisen_parameter": 2.4, "slope_cm-1_per_GPa": 14.9, "kinetic_energy_and_motion": "Cs 61%, I 35%"}, {"frequency_cm-1": 66, "symmetry": "Ag", "allowed_in": "Raman", "gruneisen_parameter": 1.0, "slope_cm-1_per_GPa": 6.7, "kinetic_energy_and_motion": "I 81%; bends CdI₄ groups"}, {"frequency_cm-1": 67, "symmetry": "Ag", "allowed_in": "Raman", "gruneisen_parameter": 1.9, "slope_cm-1_per_GPa": 12.1, "kinetic_energy_and_motion": "I 49%, Cs 45%"}, {"frequency_cm-1": 69, "symmetry": "Bu", "allowed_in": "infrared", "gruneisen_parameter": 1.5, "slope_cm-1_per_GPa": 10.4, "kinetic_energy_and_motion": "I 67%, Cs 25%; bends CdI₄ groups"}, {"frequency_cm-1": 77, "symmetry": "Bu", "allowed_in": "infrared", "gruneisen_parameter": 1.3, "slope_cm-1_per_GPa": 9.8, "kinetic_energy_and_motion": "Cs 48%, I 48%"}, {"frequency_cm-1": 77, "symmetry": "Ag", "allowed_in": "Raman", "gruneisen_parameter": 1.6, "slope_cm-1_per_GPa": 11.7, "kinetic_energy_and_motion": "I 55%, Cs 39%; bends CdI₄ groups"}, {"frequency_cm-1": 122, "symmetry": "Ag", "allowed_in": "Raman", "gruneisen_parameter": 0.6, "slope_cm-1_per_GPa": 7.0, "kinetic_energy_and_motion": "I 94%; stretches Cd–I"}, {"frequency_cm-1": 122, "symmetry": "Bu", "allowed_in": "infrared", "gruneisen_parameter": 0.6, "slope_cm-1_per_GPa": 6.7, "kinetic_energy_and_motion": "I 96%; stretches Cd–I"}, {"frequency_cm-1": 146, "symmetry": "Au", "allowed_in": "infrared", "gruneisen_parameter": 0.5, "slope_cm-1_per_GPa": 6.9, "kinetic_energy_and_motion": "Cd 55%, I 45%; stretches Cd–I antisymmetrically"}, {"frequency_cm-1": 146, "symmetry": "Bg", "allowed_in": "Raman", "gruneisen_parameter": 0.5, "slope_cm-1_per_GPa": 6.6, "kinetic_energy_and_motion": "Cd 55%, I 45%; stretches Cd–I antisymmetrically"}, {"frequency_cm-1": 146, "symmetry": "Ag", "allowed_in": "Raman", "gruneisen_parameter": 0.5, "slope_cm-1_per_GPa": 7.7, "kinetic_energy_and_motion": "I 52%, Cd 48%; stretches Cd–I antisymmetrically"}, {"frequency_cm-1": 147, "symmetry": "Bu", "allowed_in": "infrared", "gruneisen_parameter": 0.5, "slope_cm-1_per_GPa": 7.5, "kinetic_energy_and_motion": "I 50%, Cd 49%; stretches Cd–I antisymmetrically"}, {"frequency_cm-1": 158, "symmetry": "Ag", "allowed_in": "Raman", "gruneisen_parameter": 0.7, "slope_cm-1_per_GPa": 10.4, "kinetic_energy_and_motion": "Cd 56%, I 44%; stretches Cd–I antisymmetrically"}, {"frequency_cm-1": 160, "symmetry": "Bu", "allowed_in": "infrared", "gruneisen_parameter": 0.7, "slope_cm-1_per_GPa": 11.0, "kinetic_energy_and_motion": "Cd 56%, I 44%; stretches Cd–I antisymmetrically"}], "bulk_modulus_GPa": 10, "percent_change_of_axes_for_1_percent_of_volume": {"a": 0.49, "b": 0.34, "c": 0.3}}, "ground_state": {"method": "r²SCAN+rVV10", "program": "dft", "energy_above_hull_meV_per_atom": 0, "magnetic_order": "none"}, "notes_on_the_results": {"notes": ["The lowest frequency is too near zero to tell whether the crystal would distort, since for such a vibration a real one under 20 cm⁻¹ can't be told from an imaginary one.", "In its harmonic spectrum, by frozen waves, a mode at Γ or on the zone's boundary is too soft, beside the calculation's noise, to be sure of its frequency or that it's real."]}, "run_times": {"this_property": ["r²SCAN+rVV10 relaxation in a fixed cell, 7 runs (14 atoms, 72 k-points): from 16 s (1 step) to 39 s (4 steps) on 16 vCPUs (AMD EPYC), summing to 3.2 min.", "r²SCAN+rVV10 finite-difference Γ-point phonons with their ground state, 3 runs (14 atoms, 18 k-points): 68 s to 4.1 min each on 16 vCPUs, summing to 7.6 min.", "Together these used 2.9 vCPU-hours."]}}